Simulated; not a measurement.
{"formula": "Mg2Pd3Ga", "space_group": "Cmmm", "property": "Bader charges", "method": {"name": "r²SCAN, with Bader's analysis of the density", "program": "our DFT code", "known_error": "In our tests on over 100 crystals, our DFT code's and VASP's mean charges of an element differed by 0.01 e in the median, and by about 0.3 e at most, in perchlorates, where our DFT code's match a calculation with all the electrons."}, "notes": ["Sites are numbered by element in the order of the structure's list, and are given only where an element's atoms differ by 0.05 e or more.", "A Bader charge is not an oxidation state: in a salt it's usually smaller, and in an alloy it also counts how the atoms share the space.", "Our own script averages the atoms' charges, and gives any maximum of the density on a bond between two like atoms of a non-metal or metalloid to those atoms.", "Electrons between the atoms, as in an electride, count as an atom's unless the density has a maximum there."], "structure": {"cell": {"a": 4.42, "b": 13.273, "c": 6.239}, "sites": [["Mg", "2a", 0, 0, 0], ["Mg", "2d", 0, 0, 0.5], ["Mg", "4i", 0, 0.3339, 0], ["Pd", "4l", 0, 0.5, 0.2564], ["Pd", "8n", 0, 0.1721, 0.2661], ["Ga", "4j", 0, 0.3392, 0.5]], "relaxed_in": "r²SCAN", "starting_structure": "a calculated one from the Alexandria database"}, "values": {"mean_charges_e": {"Mg": 1.59, "Pd": -1.21, "Ga": 0.44}, "charges_of_unlike_sites_e": {"Pd1": -1.36, "Pd2": -1.14}, "mean_basin_volumes_Å3": {"Mg": 5.5, "Pd": 22.5, "Ga": 13.0}}, "ground_state": {"method": "r²SCAN", "program": "our DFT code", "energy_above_hull_meV_per_atom": 6, "magnetic_order": "none"}, "notes_on_the_results": {"notes": ["The remaining notes are on the crystal's structure and ground state.", "The crystal lies 6 meV per atom above another structure of this formula, one built by analogy with a form of Mg₂Pd₃Cu, in space group P-3m1."]}, "run_times": {"this_property": ["Our DFT code, r²SCAN single point with Bader charges (12 atoms, 480 k-points): 51 s on 4 vCPUs (AMD EPYC)."]}}